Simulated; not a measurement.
{"formula": "Ca4AuSn3", "space_group": "Pmm2", "property": "orbital make-up of the electronic states", "method": {"name": "r²SCAN, with Löwdin's projections of the states", "program": "our DFT code", "known_error": "In our tests on 61 crystals, our DFT code and VASP agreed within 0.05 eV on a centre and 1 point on a share nine times in ten, but another choice of orbitals often changes a share by 10 to 60% of itself, and typically moves a centre by 0.1 eV, or by 0.3 for an early metal's d and 0.7 for a metal's p."}, "notes": ["Our DFT code projects the states on free atoms' orbitals, made orthogonal by Löwdin's method, and our own script averages over energy, so counts and shares are approximate.", "A shell's centre is the mean energy of the middle 80% of its filled states, over all its element's atoms, and its marks are the means around their 10% and 90% points. Its count includes its share of the bonds, so a formally empty shell has one too.", "Energies are from the Fermi level, and states are counted down to −12 eV, or −17 for Sn 5s and Sn 5p. A shell may have gaps between its marks, so its centre is a mean and needn't be a level. Weight in a distant band can pull a mark far out, and the centre too.", "Densities of states are of both spins, and are converged to about 5%, except beside narrow peaks and in dips. Those at the Fermi level are averaged over about 0.1 eV, so beside a steep edge they take in its tail.", "The rest of the states lies in shells that aren't named, such as most elements' outer s, or in no orbital, as between the atoms. Most metals' empty p shells aren't projected on, so their neighbours' counts and shares take in part of that weight.", "The empty d shell of Ca is projected on for the shares, and not for the counts.", "The d shell of Ca is wide enough to take in part of the neighbours' states, so its weight at the Fermi level can be too high.", "These states are calculated without spin–orbit coupling, which would split Au 5d and Sn 5p."], "structure": {"cell": {"a": 4.409, "b": 4.679, "c": 11.381}, "sites": [["Ca", "1a", 0, 0, 0], ["Ca", "1b", 0, 0.5, 0.4765], ["Ca", "1c", 0.5, 0, 0.7082], ["Ca", "1d", 0.5, 0.5, 0.2147], ["Au", "1a", 0, 0, 0.2697], ["Sn", "1b", 0, 0.5, 0.7656], ["Sn", "1c", 0.5, 0, 0.4226], ["Sn", "1d", 0.5, 0.5, 0.9305]], "relaxed_in": "r²SCAN", "starting_structure": "a calculated one from the Alexandria database"}, "values": {"filled_shells": {"Au 5d": {"electrons_per_atom": 9.8, "centre_eV": -4.51, "lower_mark_eV": -4.8, "upper_mark_eV": -3.9}, "Sn 5s": {"electrons_per_atom": 1.6, "centre_eV": -7.3, "lower_mark_eV": -9.3, "upper_mark_eV": -3.5}, "Sn 5p": {"electrons_per_atom": 3.7, "centre_eV": -2.07, "lower_mark_eV": -4.9, "upper_mark_eV": -0.4}}, "states_at_the_fermi_level_per_eV_per_atom": 0.58, "mean_states_per_eV_per_atom_in_ranges_from_the_fermi_level": {"−1.5 to 0 eV": 0.51, "−0.3 to 0 eV": 0.64, "0 to 0.3 eV": 0.53, "0 to 1.5 eV": 0.5}, "shares_at_the_fermi_level_percent": {"Ca 3d": 40, "Sn 5p": 35, "Au 5d": 2, "Sn 5s": 2, "the rest": 21}, "states_at_the_fermi_level_per_eV_per_atom_of_its_element": {"Ca 3d": 0.46, "Au 5d": 0.098, "Sn 5s": 0.032, "Sn 5p": 0.54}}, "ground_state": {"method": "r²SCAN", "program": "our DFT code", "energy_above_hull_meV_per_atom": 52, "magnetic_order": "none"}, "notes_on_the_results": {"notes": ["Within 1.5 eV of the Fermi level the density of states, per eV and atom and averaged over about 0.1 eV, is highest (0.72) at the lower end of that range. Within 1.5 eV of the Fermi level it is lowest (0.30) at +0.60 eV."]}, "run_times": {"this_property": ["Our DFT code, r²SCAN single point with density of states, 2 runs (8 atoms, 192 k-points, 1,260-point k-mesh for the density of states): 23 to 48 s each on 16 vCPUs.", "Of these, the runs added for the analysis of the shells (methods run: r²SCAN) used 6.1 vCPU-minutes.", "Of these, the runs added for the analysis of the Fermi level (methods run: r²SCAN) used 13 vCPU-minutes.", "A calculation may also rest on runs that weren't added for it."]}}